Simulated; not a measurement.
{"formula": "AgCrZrS4", "space_group": "Cm", "property": "magnetic ordering temperature, exchange couplings and magnons", "method": {"name": "r²SCAN fit to collinear orders' energies, with a classical Monte Carlo", "program": "The DFT code and UppASD 6.0.2", "known_error": "On insulators in our tests, it came within a quarter of the measured ordering temperature for 8 of 17, and was mostly too high."}, "notes": ["The couplings are from the energies of collinear orders, with the relaxed crystal held. 18 runs were made, in cells of up to 28 atoms. The k-meshes have 18 to 48 points.", "The magnons are from linear spin-wave theory without anisotropy.", "The Curie–Weiss temperature is much rougher than an ordering temperature, and can have the wrong sign where couplings compete.", "A coupling's neighbours are the number of such pairs that an atom of its first site has, on average.", "With the same couplings, quantum spins S would have mean-field and Curie–Weiss temperatures (S + 1)/S times as large as these classical ones.", "For Cr, Mn, Fe and Ni, r²SCAN's couplings are about 1.2 to 2.2 times too strong (judging by Alaei et al., arXiv:2504.15764). Classical spins order too low, which partly hides that in the temperature.", "The remaining notes are on the crystal's structure and ground state.", "r²SCAN can choose the wrong magnetic order, or give one to a crystal that really has none."], "caution": "The crystal's structure or ground state is in some doubt; see the notes after the results.", "structure": {"cell": {"a": 14.326, "b": 3.622, "c": 6.151, "beta": 116.84}, "sites": [["Ag", "2a", 0, 0, 0], ["Cr", "2a", 0.2551, 0, 0.2887], ["Zr", "2a", 0.7476, 0, 0.7628], ["S", "2a", 0.1347, 0, 0.4777], ["S", "2a", 0.3605, 0, 0.0692], ["S", "2a", 0.6476, 0, 0.0212], ["S", "2a", 0.8624, 0, 0.5465]], "relaxed_in": "r²SCAN", "starting_structure": "a calculated one from the Materials Project"}, "values": {"neel_temperature_K": 46, "mean_field_temperature_K": 101, "curie_weiss_temperature_K": 56, "model_keeps_the_order": true, "magnon_bandwidth_meV": 34, "fastest_magnon_speed_km_per_s": 3.9, "slowest_magnon_speed_km_per_s": 1.0, "mean_spins_with_what_they_induce_μB": {"Cr": 3.0}, "chief_couplings": [{"pair": "Cr–Cr", "distance_Å": 3.62, "neighbours": 2, "spins": "parallel", "J_meV": 11.4}, {"pair": "Cr–Cr", "distance_Å": 6.15, "neighbours": 2, "spins": "opposed", "J_meV": 0.8}, {"pair": "Cr–Cr", "distance_Å": 7.14, "neighbours": 4, "spins": "opposed", "J_meV": -1.7}, {"pair": "Cr–Cr", "distance_Å": 7.25, "neighbours": 2, "spins": "parallel", "J_meV": -1.2}, {"pair": "Cr–Cr", "distance_Å": 7.25, "neighbours": 4, "spins": "opposed", "J_meV": -0.11}]}, "ground_state": {"method": "r²SCAN", "program": "dft", "energy_above_hull_meV_per_atom": 32, "magnetic_order": "antiferromagnetic"}, "notes_on_the_results": {"notes": ["They are fitted to E = −Σ J e·e over pairs of unit vectors, so a positive J favours parallel spins. There are 6 couplings, out to 7.4 Å, which take in those of longer bonds. Of the couplings, 1 is too small to tell from none, and taken as none. The fit misses the energies by 0.20 meV per spin, where those energies span 30 meV per spin.", "All of one atom's couplings add up to: Cr +26.0 meV. In such a sum each counts as positive where it favours this order. In the model, parallel spins lie 5.7 meV per spin above this order, with the structure held.", "In the model this order is stable against every small turn, so no spiral, canting or other order lies lower.", "The remaining notes are on the crystal's structure and ground state.", "Another structure of this formula, one from the Materials Project in space group Imma, lies 26 meV per atom below the crystal.", "Without a U, the gap in r²SCAN of a compound with moments on an open d shell can be several times too narrow."]}, "run_times": {"this_property": ["r²SCAN single point, 8 runs (14 atoms, spin-polarised): from 20 s (40 k-points) to 31 s (36 k-points) on 4 vCPUs (Intel Xeon), summing to 3.5 min.", "r²SCAN single point, 10 runs (spin-polarised): from 11 s (14 atoms, 48 k-points) to 24 s (28 atoms, 18 k-points) on 16 vCPUs, summing to 2.6 min.", "UppASD, classical Heisenberg Monte Carlo temperature scan with the model's ground state and spin waves (2 spins and 14 couplings per cell, supercells of some thousands of spins): 29 s on 16 vCPUs (AMD EPYC).", "Together these used 63 vCPU-minutes."]}}